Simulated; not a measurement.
{"formula": "Hf2NiIr3Si4", "space_group": "P-4m2", "property": "orbital make-up of the electronic states", "method": {"name": "r²SCAN, with Löwdin's projections of the states", "program": "our DFT code", "known_error": "In our tests on 61 crystals, our DFT code and VASP agreed within 0.05 eV on a centre and 1 point on a share nine times in ten, but another choice of orbitals often changes a share by 10 to 60% of itself, and typically moves a centre by 0.1 eV, or by 0.3 for an early metal's d and 0.7 for a metal's p."}, "notes": ["Our DFT code projects the states on free atoms' orbitals, made orthogonal by Löwdin's method, and our own script averages over energy, so counts and shares are approximate.", "A shell's centre is the mean energy of the middle 80% of its filled states, over all its element's atoms, and its marks are the means around their 10% and 90% points. Its count includes its share of the bonds, so a formally empty shell has one too.", "Energies are from the Fermi level, and states are counted down to −12 eV, or −17 for Hf 5d and Si 3p. A shell may have gaps between its marks, so its centre is a mean and needn't be a level. Weight in a distant band can pull a mark far out, and the centre too.", "Densities of states are of both spins, and are converged to about 5%, except beside narrow peaks and in dips. Those at the Fermi level are averaged over about 0.1 eV, so beside a steep edge they take in its tail.", "The rest of the states lies in shells that aren't named, such as most elements' outer s, or in no orbital, as between the atoms. Most metals' empty p shells aren't projected on, so their neighbours' counts and shares take in part of that weight.", "These states are calculated without spin–orbit coupling, which would split Hf 5d and Ir 5d."], "structure": {"cell": {"a": 3.778, "c": 10.551}, "sites": [["Hf", "2g", 0, 0.5, 0.2236], ["Ni", "1a", 0, 0, 0], ["Ir", "1b", 0.5, 0.5, 0], ["Ir", "2g", 0, 0.5, 0.6412], ["Si", "1c", 0.5, 0.5, 0.5], ["Si", "1d", 0, 0, 0.5], ["Si", "2g", 0, 0.5, 0.8633]], "relaxed_in": "r²SCAN", "starting_structure": "a calculated one from the Alexandria database"}, "values": {"filled_shells": {"Hf 5d": {"electrons_per_atom": 3.0, "centre_eV": -2.84, "lower_mark_eV": -7.5, "upper_mark_eV": -0.4}, "Ni 3d": {"electrons_per_atom": 8.8, "centre_eV": -2.66, "lower_mark_eV": -4.6, "upper_mark_eV": -1.4}, "Ir 5d": {"electrons_per_atom": 8.1, "centre_eV": -3.79, "lower_mark_eV": -6.4, "upper_mark_eV": -1.5}, "Si 3p": {"electrons_per_atom": 2.9, "centre_eV": -4.59, "lower_mark_eV": -8.0, "upper_mark_eV": -1.0}}, "states_at_the_fermi_level_per_eV_per_atom": 0.45, "mean_states_per_eV_per_atom_in_ranges_from_the_fermi_level": {"−1.5 to 0 eV": 0.54, "−0.3 to 0 eV": 0.43, "0 to 0.3 eV": 0.51, "0 to 1.5 eV": 0.39}, "shares_at_the_fermi_level_percent": {"Hf 5d": 32, "Ir 5d": 26, "Si 3p": 23, "Ni 3d": 8, "the rest": 11}, "states_at_the_fermi_level_per_eV_per_atom_of_its_element": {"Hf 5d": 0.73, "Ni 3d": 0.38, "Ir 5d": 0.39, "Si 3p": 0.26}}, "ground_state": {"method": "r²SCAN", "program": "our DFT code", "energy_above_hull_meV_per_atom": 81, "magnetic_order": "none"}, "notes_on_the_results": {"notes": ["Within 1.5 eV of the Fermi level the density of states, per eV and atom and averaged over about 0.1 eV, is highest (0.70) at −0.70 eV. Within 1.5 eV of the Fermi level it is lowest (0.24) at +0.65 eV."]}, "run_times": {"this_property": ["Our DFT code, r²SCAN single point with density of states (10 atoms, 324 k-points, 2,023-point k-mesh for the density of states): 30 s on 16 vCPUs (AMD EPYC)."]}}